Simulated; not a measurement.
{"film": "Cu", "face": "Cu(111)", "precursor": "Cu(acac)2", "co_reactants": ["N2H4"], "abbreviations": {"Hacac": "acetylacetone (enol), C5H8O2", "acac": "acetylacetonate, C5H7O2"}, "about": "A calculated cycle of thermal atomic layer deposition (ALD), in growth on one face of the film itself, so it says nothing of nucleation on another material. Its values are calculated, and use a measurement only where they say so. The precursor and the process may never have been tried, and volatility wasn't calculated. * marks an adsorbed species, (g) a gas and (s) a solid. Formulas show which atoms are joined, and no multiple bonds.", "caveat": "In rev-vdW-DF2's tests of this slab with Cl, CO and an adatom, a finer k-mesh than the energies' moved an energy of adsorption by up to 0.02 eV (1.4%), a wider cell (where the site was the same) by 0.03 eV (2.2%), and more held layers by 0.04 eV (3.0%), where the percentages are of those energies' mean size.", "series": ["Thermal ALD on Cu(111) with N2H4, in which the metal's precursor changes", "Thermal ALD on Cu(111) from Cu(acac)2, in which the co-reactant changes", "Thermal ALD from Cu(acac)2 and N2H4, in which the film or its face changes"], "conditions": "Cu(acac)2 at 10 Pa for 2 s, then N2H4 at 100 Pa for 10 s, each followed by 5 s in vacuum.", "method": {"slab": "The slab was cut from the crystal at rev-vdW-DF2's lattice (a = 3.608 Å), and is 6.2 Å thick, with its lowest 50% of atoms held.", "dft": "Plane-wave PAW DFT in our DFT code. Each adsorbed fragment and each step was calculated alone on a slab about 11 to 14 Å wide. Learned potentials proposed poses and paths, and rev-vdW-DF2 gave the structures and the adsorbates' harmonic vibrations. r²SCAN+rVV10, optB88-vdW and RPBE are single points on those. optB88-vdW is close kin to rev-vdW-DF2, so their agreement shows little. RPBE has no dispersion, and can leave a molecule unbound on those structures, which acts as a false barrier to its landing, so its kinetics means little for bulky precursors.", "network": "The steps were listed by rule: the loss of each ligand, the scissions of small fragments, chosen transfers of H and of ligands, and the ways to volatile products. A step outside that list may be faster. A metal complex or silane that any of our cycles doses is taken only in the pose in which it lands, even where a step makes it on the face. Some have a form that is lower by 0.2 to about 2 eV, so such a step can be far too slow. A larger ligand breaks down only by the one or two routes that a rough search with the learned potential PET-MAD found easiest, and takes H in one order. That choice matters: for one Ru precursor, adding other cycles' carbon fragments cut the growth 7 to 600 times, and the precursor's own deposition thousands of times.", "rates": "Harmonic transition-state theory, on the adsorbates' own modes less a saddle's lowest, with those under 50 cm⁻¹ raised to that, and ideal gases with their full entropy. There's no tunnelling, and equivalent paths count once. Diffusion and a molecule's landing in its adsorbed state are assumed to have no barrier. An atom joins or leaves a solid, with no barrier, as a bare adatom. On a flat face a lone one usually lies well above the solid, so the last ligand may leave more easily at a real step or island. A metal atom can also do so with one of the face's O, as at a kink, and in a further run with one halogen. Either can give etching, which may or may not be real. Where DFT's layers of a compound film's own elements, or of Al or Zn, gather into islands, atoms also pass straight between those and the solids, which can speed etching as well as growth, though a step's values are a lone adatom's. Other atoms first have to leave theirs.", "simulation": "Our own mean-field rate equations, with 15 sites a nm² and nothing fitted to measurements, ran from the clean face for up to 100 cycles. Residues can go on building up for thousands, so even a growth that isn't marked as still changing may later fall, or stop. By-products never return, one with a metal, Si or B but no C or H leaves no faster than its vapour pressure in that functional allows (where it isn't also a reactant, and the calculated solids and 100 Pa of O2 can make it up; RPBE's is often many powers of ten above the others', and can give false etching), and the face keeps its structure. In a cycle, residues stay on top and block the face, and a solid that their chemical potentials favour is only noted. The precursor was also run by itself, on the steps that all its cycles on this face share, and once more with its metal's carbides, nitrides, oxides and phosphides free to grow and one atomic layer of the film within reach. Any carbon of its own can also become graphite, with no barrier, in a third such run, and in no other. In those three its own O, and its N except on a nitride, are crowded as its other fragments are. No other solid has a surface of its own, so the model can miss the growth of an oxide that ends a real window. The cycles ended sooner only where they repeated exactly, or were very slow to integrate. Any others are marked as still changing if their deposit varied by over 5% plus 0.005 atoms a nm² in the last 30, unless they swing. A swing's mean can depend on the time steps. Bare foreign adatoms that are under 1e-20 a site name no solid, unless the face also holds islands of them, or bare carbon chains.", "crowding": "A fragment's binding weakens as in DFT's layers of it, or of one with the same two or more atoms other than H, and steeply beyond the densest, which a small cell can make too sharp for a large ligand. Any other, and NH3, is raised by the layer's spreading pressure times its van der Waals footprint, and if it's volatile by at most its binding. Any attraction in DFT's layers is left out, unless single atoms gather into islands. A gas with a calculated vapour pressure counts as volatile above 1e-4 Pa, a sharp switch that can itself start or stop the growth. Only this cycle's own layers lend their curves, so another cycle on this face may crowd the same fragment differently. A molecule that may lie on top of the layer takes almost no room, so one that evaporates slowly can pile up past a layer. A metal complex's saddle is raised as its reactants are, and any other by the mean of its two sides. There are no hydrogen bonds between unlike species, so NH3 and H2O are hindered too much. In 5678 of our rev-vdW-DF2 calculations of a fragment or a saddle in a layer of another, made after this rule was chosen, the mean rise was 0.52 eV, and 0.80 eV by this rule, whose mean error was 0.50 eV (77% of the rises' mean size). 40% of those layers were of O, CO, Cl or F, and 75% on pure metals. A full layer can jam, since a step's products need their whole size in it, which can give a false lack of growth. Growth can be very sensitive to those sizes: making one residue 7% smaller cut one cycle's a hundredfold, and giving fragments that differ only in H their own sizes, in place of one, moved some onsets by over 200 K, in several functionals alike. The model also assumes that H crowds only H, that bare metal atoms crowd only each other, that a co-reactant's own O, N, halogen, Si, B, Al or Zn species crowd only each other (but for O beside a halide or oxide precursor), and that all the rest crowd each other. In DFT's layers those groups do crowd each other. The assumption stands in for a real layer's defects and for reactions on top of it, so the groups' amounts can add up to more than a real face holds. One further run has a single group. Where a layer was calculated in two cells, and its lone fragment binds more strongly in the wider one than in the narrower, that gain is left out, as is any smaller repulsion."}, "checks_against_measurements": ["This model missed our pass mark against published processes (70% of each outcome right, and temperatures within 50 K, better than guessing their median and 75% in order). So did an earlier version, whose cases guided its changes. It ran at its own doses, on flat faces, and is fitted to no case, but wasn't built blind to any. Growth counted, self-limited or not, at any temperature that the paper tried, unless one foreign solid stayed favoured. The figures are rev-vdW-DF2's. Its new cases are too few for a pass. Of 6 processes that grew the metal, it grew it in 3, but all of those are just old cases with one more dose. In 6 that grew an oxide or a nitride, it grew no metal, but nothing else either. For 7 precursors, its temperatures of decomposition were a mean 219 K from the published ones (42% of the absolute temperature; +162 K with its sign), or 120 K (23%; +40 K) if their carbon can become graphite, against 85 K for guessing their median. Many of the published ones are only upper bounds, and one is disputed. On the old cases, which are no test of the changes, it grew the metal in 19 of the 24 that did (RPBE in 4, and rev-vdW-DF2 in 2 if every adsorbate crowds every other), and wrongly in 3 of the 11 that didn't. It was off by 78 K (16%; +58 K) in 18 lowest reported temperatures of growth, against 47 K for guessing, and by 267 K (50%; +255 K) in 8 of decomposition, or 126 K (24%; +37 K) with graphite, against 86 K. Temperatures outside 50 to 650 °C count as those ends, and without graphite 9 of the 15 precursors didn't decompose below 650 °C. Most of the processes that grew the metal burn the ligands of Ru, Rh or Ir, and none confirms the model's growth from a chloride, or of a silicide or an aluminide.", "The model also missed our pass mark on published processes for Co, Cu, Ni, Pt, W and four nitrides, with no silicide or aluminide among them. They were listed beforehand, but the model was then changed after runs on closely related cycles, and a few weren't calculated. In rev-vdW-DF2 it grew the metal in 13 of 15 that did (7 if every adsorbate crowds every other, and 4 in RPBE), though two of those were only a Cu precursor's own decomposition. The count stayed at 13 until more of nitrogen's steps were added, which made it 14, but that came after these results had been seen, so the gain is no test. It grew the metal in just 2 of 12 more that had been set aside as poorer tests. It grew a conducting nitride in 2 of 10 that did, and only from 450 °C. Of 28 that gave an oxide, another nitride or nothing, it wrongly grew the conductor in 11 (4 with that crowding), and nothing in 14. With O₂ or O₃ as the only co-reactant, all 12 processes of Co, Cu, Ni and W really gave oxides, but it gave the metal in 7. It was off by a mean 122 K (23% of the absolute temperature; +89 K with its sign) in 11 lowest reported temperatures of growth, most of all on the nitrides, against 79 K for guessing their median. In 11 temperatures of decomposition, many only bounds and none on Cu or Ni, it was off by 264 K (51%; +264 K), or 135 K (26%; +84 K) with graphite, against 66 K. Those figures count as 650 °C the 2 that didn't grow below that, and the 7 that didn't decompose (1 with graphite).", "Against the tabulated enthalpies of 26 whole reactions of 12 precursors (halides, carbonyls and RuO₄), for each molecule of precursor, the mean absolute error was 1.57 eV (47% of the mean size) in rev-vdW-DF2, 1.59 (47%) in r²SCAN+rVV10, 1.94 (57%) in optB88-vdW and 1.76 (52%) in RPBE. Every one was too far uphill in every method, so the methods' spread doesn't show this error. VASP repeated three of them in all but RPBE, and was a further 0.05 to 0.36 eV uphill (2% to 13% of the error). In rev-vdW-DF2, 93 differences between them of over 0.3 eV (5.1 on average) were 15% off, and 95% had the right sign. So rev-vdW-DF2 missed our pass mark (0.5 eV and 15%). For 3 that burn two precursors' ligands, the mean absolute error was 5.53 eV (8.9% of the mean size) in rev-vdW-DF2, 4.46 (7.1%) in r²SCAN+rVV10, 5.67 (9.1%) in optB88-vdW and 4.88 (7.8%) in RPBE. So rev-vdW-DF2 missed our pass mark (the same).", "Against 15 barriers of small molecules on Ru, Rh, Ir and NiAl, derived from measurements (three are those of functionals that match molecular beams, one of them RPBE), the mean absolute error was 0.41 eV (46% of the mean size) in rev-vdW-DF2, 0.50 (55%) in r²SCAN+rVV10, 0.35 (39%) in optB88-vdW and 0.16 (18%) in RPBE. On average rev-vdW-DF2 put the 7 from the gas 0.56 eV (77%) too low, the 5 splittings on the surface 0.29 eV (31%) too low and the 3 recombinations 0.28 eV (22%) too high. In rev-vdW-DF2, 29 differences between them of over 0.2 eV (0.87 on average) were 58% off, and 86% had the right sign. So rev-vdW-DF2 missed our pass mark (0.2 eV and 25%, with differences under 50% off and 85% right in sign). RPBE met it. Trends between faces are barely tested. No measured case had a halogen, a precursor or a large ligand, or was on Mo or a silicide.", "Against 9 binding energies of H, O and small molecules on Ru, Rh and Ir, derived from measurements, the mean absolute error was 0.33 eV (29% of the mean size) in rev-vdW-DF2, 0.49 (43%) in r²SCAN+rVV10, 0.33 (29%) in optB88-vdW and 0.29 (25%) in RPBE. In rev-vdW-DF2, all of them were too strong. RPBE's error is mostly that of NH₃ and two alkanes, which it binds too weakly or not at all. In rev-vdW-DF2, 7 differences between them of over 0.2 eV (0.61 on average) were 25% off, and 100% had the right sign. So rev-vdW-DF2 missed our pass mark (0.2 eV and 25%, with differences under 50% off and 85% right in sign). Trends between faces are barely tested. No measured case had a halogen, a precursor or a large ligand, or was on Mo or a compound."], "this_network": {"fragments": 66, "steps": {"with a saddle": 102, "with an estimated top": 1}, "layers": 17}, "how_steps_are_given": "Each functional's list is the reaction energy and the barrier (electronic, in eV), and log10 of the rate constant per second at 200, 300 and 400 °C. All are for the bare face, and count from reactants that lie apart, so crowding changes them. A rate is the constant times each reactant's coverage, and a landing's is for one site at its dose's pressure. The bonds and the prefactor are rev-vdW-DF2's, and the prefactor goes with the electronic barrier at 300 °C. The lists of fastest steps rank only scissions, chosen transfers and desorption, and not additions or most other reverse steps, which may be faster.", "cycle": {"simulation": "rev-vdW-DF2's at 375 °C", "outcome": "self-limited growth", "its last cycle's balance for each Cu atom, to two figures, without traces but with side reactions, which an endless supply of gas can make huge": "Cu(acac)2(g) + 180 N2H4(g) → Cu(s) + 0.89 Hacac(g) + 1.1 CH3CCH(g) + 1.1 CH2CO(g) + 17 NHNH(g) + 0.094 H2(g) + 47 N2(g) + 220 NH3(g) + 1.1 H2O(g)", "route": "One closed route along that cycle's net flows, for one unit of Cu. Others run beside it, so its net reaction needn't be the balance.", "net": {"reaction": "Cu(acac)2(g) + N2H4(g) → Cu(s) + 4/3 Hacac(g) + 2/3 CH3CCH(g) + 2/3 CH2CO(g) + 2/3 N2(g) + 2/3 NH3(g) + 2/3 H2O(g)", "electronic energy, and free energy at 200, 300 and 400 °C with each gas at 1 bar, in eV": {"rev-vdW-DF2": [0.22, -2.11, -2.54, -2.96], "r²SCAN+rVV10": [0.63, -1.71, -2.14, -2.56], "optB88-vdW": [0.3, -2.04, -2.47, -2.89], "RPBE": [-0.25, -2.59, -3.02, -3.44]}, "agreement": "The functionals agree on the sign at 300 °C, where they differ by up to 0.88 eV, or 35% of its mean size.", "by_other_methods": {"about": "Enthalpy at 298 K, partly from measurement. The gases and the solid's free atoms are in each method, in Gaussians, with rev-vdW-DF2's vibrations. The atoms condense by their elements' measured enthalpies of sublimation (CRC Handbook, 2000), and a compound forms from its elements in rev-vdW-DF2. It has no spin–orbit coupling, whose lowering of a heavy atom would put deposition further downhill. No rate or simulation uses it. Against the tabulated enthalpies of 12 reductions of gaseous halides and oxides by H₂, the mean absolute error was 0.46 eV (20% of the mean size) in ωB97M-V, 0.55 (23%) in ωB97M(2) and 0.35 (15%) in CCSD(T). So ωB97M-V missed our pass mark (0.5 eV and 15%). On the 26 reactions by which the slabs' methods were checked, the mean absolute error was 0.72 eV (21% of the mean size) in ωB97M-V, 0.85 (25%) in ωB97M(2) and 0.32 (9.4%) in CCSD(T). On the 3 that burn ligands, the mean absolute error was 1.68 eV (2.7% of the mean size) in ωB97M-V, 1.68 (2.7%) in ωB97M(2) and 0.32 (2.1%) in CCSD(T) (on the 1 that gave a value). No scored case had Rh or Ir.", "enthalpy_at_25_°C_eV": {"ωB97M-V": -0.03, "ωB97M(2)": -0.25}}}, "doses": [{"dose": "Cu(acac)2", "sum": "Cu(acac)2(g) → Cu(s) + 4/3 Hacac(g) + 2/3 CH3C(C)O* + 2/3 CH2CO(g)", "steps": [{"step": "Cu(acac)2(g) → Cu(acac)2*", "rev-vdW-DF2": [-1.55, 0.0, 3.7, 3.7, 3.6], "r²SCAN+rVV10": [-2.0, 0.0, 3.7, 3.7, 3.6], "optB88-vdW": [-1.8, 0.0, 3.7, 3.7, 3.6], "RPBE": [0.94, 0.94, -11.4, -9.6, -8.2]}, {"step": "Cu(acac)2* → Cu(acac)* + acac*", "rev-vdW-DF2": [-0.04, 0.1, 11.4, 11.6, 11.7], "r²SCAN+rVV10": [-0.05, 0.1, 11.4, 11.6, 11.8], "optB88-vdW": [0.02, 0.11, 11.3, 11.5, 11.7], "RPBE": [-0.54, 0.0, 13.0, 13.1, 13.1], "bonds_at_the_saddle": "Cu–O 2.41 Å", "log10_prefactor": 12.5}, {"step": "Cu(acac)* → Cu* + acac*", "rev-vdW-DF2": [0.57, 0.67, 5.7, 7.0, 7.8], "r²SCAN+rVV10": [0.52, 0.65, 5.9, 7.1, 7.9], "optB88-vdW": [0.53, 0.62, 6.3, 7.4, 8.2], "RPBE": [0.96, 1.08, 1.3, 3.3, 4.7], "bonds_at_the_saddle": "Cu–O 2.54 Å", "log10_prefactor": 12.8}, {"step": "acac* → CH3C(O)CHC(CH2)O* + H*", "times": "2/3", "rev-vdW-DF2": [0.44, 1.16, 1.4, 3.2, 4.5], "r²SCAN+rVV10": [0.18, 1.05, 2.5, 4.1, 5.3], "optB88-vdW": [0.57, 1.29, -0.1, 2.0, 3.5], "RPBE": [0.95, 1.57, -3.0, -0.4, 1.4], "bonds_at_the_saddle": "C–H 1.68 Å", "log10_prefactor": 13.4}, {"step": "CH3C(O)CHC(CH2)O* → CH3C(CH)O* + CH2CO*", "times": "2/3", "rev-vdW-DF2": [1.32, 1.32, 0.9, 3.3, 5.0], "r²SCAN+rVV10": [1.51, 1.53, -1.4, 1.4, 3.3], "optB88-vdW": [1.31, 1.31, 1.2, 3.5, 5.2], "RPBE": [0.72, 0.98, 4.5, 6.2, 7.5], "bonds_at_the_saddle": "C–C 2.54 Å", "log10_prefactor": 14.9}, {"step": "CH3C(CH)O* → CH3C(C)O* + H*", "times": "2/3", "rev-vdW-DF2": [0.83, 1.45, -0.7, 1.8, 3.5], "r²SCAN+rVV10": [0.8, 1.48, -1.0, 1.5, 3.3], "optB88-vdW": [0.87, 1.5, -1.2, 1.3, 3.1], "RPBE": [0.86, 1.53, -1.5, 1.1, 2.9], "bonds_at_the_saddle": "C–H 1.86 Å", "log10_prefactor": 14.5}, {"step": "acac* + H* → Hacac*", "times": "4/3", "rev-vdW-DF2": [-0.1, 0.94, 4.2, 5.8, 7.0], "r²SCAN+rVV10": [0.28, 1.18, 1.6, 3.7, 5.2], "optB88-vdW": [-0.1, 0.99, 3.6, 5.4, 6.6], "RPBE": [-0.41, 1.01, 3.3, 5.1, 6.4], "bonds_at_the_saddle": "O–H 1.42 Å", "log10_prefactor": 14.1}, {"step": "Hacac* → Hacac(g)", "times": "4/3", "rev-vdW-DF2": [0.58, 0.58, 10.8, 11.7, 12.3], "r²SCAN+rVV10": [0.81, 0.81, 8.3, 9.7, 10.6], "optB88-vdW": [0.73, 0.73, 9.2, 10.4, 11.2], "RPBE": [-0.42, 0.0, 13.0, 13.1, 13.1], "log10_prefactor": 16.8}, {"step": "CH2CO* → CH2CO(g)", "times": "2/3", "rev-vdW-DF2": [0.39, 0.39, 12.1, 12.6, 13.0], "r²SCAN+rVV10": [0.55, 0.55, 10.4, 11.2, 11.8], "optB88-vdW": [0.42, 0.42, 11.7, 12.3, 12.7], "RPBE": [-0.16, 0.0, 13.0, 13.1, 13.1], "log10_prefactor": 16.0}, {"step": "Cu* → Cu(s)", "reaction_energy_eV": {"rev-vdW-DF2": -0.81, "r²SCAN+rVV10": -0.97, "optB88-vdW": -0.76, "RPBE": -0.7}}]}, {"dose": "N2H4", "sum": "2/3 CH3C(C)O* + N2H4(g) → 2/3 CH3CCH(g) + 2/3 N2(g) + 2/3 NH3(g) + 2/3 H2O(g)", "steps": [{"step": "CH3C(C)O* → CH3CC* + O*", "times": "2/3", "rev-vdW-DF2": [0.29, 1.14, 0.8, 2.9, 4.3], "r²SCAN+rVV10": [0.09, 1.06, 1.7, 3.6, 5.0], "optB88-vdW": [0.25, 1.13, 1.0, 3.0, 4.5], "RPBE": [0.43, 1.39, -1.8, 0.7, 2.5], "bonds_at_the_saddle": "C–O 1.89 Å", "log10_prefactor": 12.9}, {"step": "N2H4(g) → N2H4*", "rev-vdW-DF2": [-0.8, 0.0, 5.2, 5.1, 5.1], "r²SCAN+rVV10": [-0.99, 0.0, 5.2, 5.1, 5.1], "optB88-vdW": [-0.83, 0.0, 5.2, 5.1, 5.1], "RPBE": [-0.2, 0.0, 3.8, 3.7, 3.6]}, {"step": "N2H4* → 2 NH2*", "rev-vdW-DF2": [-0.95, 0.82, 5.5, 6.9, 7.8], "r²SCAN+rVV10": [-1.27, 0.75, 6.3, 7.5, 8.3], "optB88-vdW": [-0.95, 0.78, 6.0, 7.2, 8.1], "RPBE": [-0.66, 0.98, 3.9, 5.5, 6.6], "bonds_at_the_saddle": "N–N 2.13 Å", "log10_prefactor": 14.1}, {"step": "NH2* + O* → NH* + OH*", "times": "4/3", "rev-vdW-DF2": [-0.15, 0.73, 6.7, 7.8, 8.5], "r²SCAN+rVV10": [-0.21, 0.75, 6.5, 7.6, 8.4], "optB88-vdW": [-0.13, 0.78, 6.1, 7.3, 8.2], "RPBE": [-0.05, 0.82, 5.8, 7.0, 7.9], "bonds_at_the_saddle": "N–H 1.33 Å, H–O 1.22 Å", "log10_prefactor": 14.2}, {"step": "NH2* + NH* → NH3* + N*", "times": "2/3", "rev-vdW-DF2": [0.7, 1.13, 2.4, 4.3, 5.6], "r²SCAN+rVV10": [0.82, 1.29, 0.7, 2.9, 4.4], "optB88-vdW": [0.7, 1.14, 2.2, 4.2, 5.5], "RPBE": [0.56, 1.05, 3.2, 4.9, 6.2], "bonds_at_the_saddle": "N–H 1.20 Å, N–H 1.45 Å", "log10_prefactor": 14.2}, {"step": "NH3* → NH3(g)", "times": "2/3", "rev-vdW-DF2": [0.68, 0.68, 8.7, 9.7, 10.4], "r²SCAN+rVV10": [0.82, 0.82, 7.1, 8.4, 9.3], "optB88-vdW": [0.68, 0.68, 8.6, 9.6, 10.3], "RPBE": [0.22, 0.22, 13.0, 13.1, 13.1], "log10_prefactor": 15.6}, {"step": "NH* + N* → NHN*", "times": "2/3", "rev-vdW-DF2": [0.05, 1.27, -0.1, 2.2, 3.9], "r²SCAN+rVV10": [0.38, 1.43, -1.8, 0.9, 2.7], "optB88-vdW": [0.03, 1.27, -0.1, 2.3, 3.9], "RPBE": [-0.3, 1.25, 0.1, 2.4, 4.0], "bonds_at_the_saddle": "N–N 1.91 Å", "log10_prefactor": 13.4}, {"step": "NHN* → N2* + H*", "times": "2/3", "rev-vdW-DF2": [-1.45, 0.45, 9.3, 10.1, 10.6], "r²SCAN+rVV10": [-1.49, 0.45, 9.3, 10.1, 10.6], "optB88-vdW": [-1.5, 0.43, 9.4, 10.2, 10.7], "RPBE": [-1.84, 0.35, 10.3, 10.9, 11.4], "bonds_at_the_saddle": "N–H 1.06 Å", "log10_prefactor": 14.0}, {"step": "CH3CC* + H* → CH3CCH*", "times": "2/3", "rev-vdW-DF2": [-0.48, 1.1, 2.6, 4.6, 6.0], "r²SCAN+rVV10": [-0.46, 1.26, 0.9, 3.2, 4.8], "optB88-vdW": [-0.43, 1.13, 2.2, 4.3, 5.7], "RPBE": [-0.37, 1.01, 3.5, 5.3, 6.6], "bonds_at_the_saddle": "C–H 1.43 Å", "log10_prefactor": 14.2}, {"step": "CH3CCH* → CH3CCH(g)", "times": "2/3", "rev-vdW-DF2": [1.36, 1.36, 2.8, 5.2, 6.9], "r²SCAN+rVV10": [1.79, 1.79, -1.7, 1.5, 3.7], "optB88-vdW": [1.25, 1.25, 4.0, 6.2, 7.7], "RPBE": [0.47, 0.47, 12.3, 13.1, 13.1], "log10_prefactor": 17.2}, {"step": "N2* → N2(g)", "times": "2/3", "rev-vdW-DF2": [0.07, 0.07, 12.5, 12.5, 12.5], "r²SCAN+rVV10": [0.1, 0.1, 12.2, 12.2, 12.2], "optB88-vdW": [0.1, 0.1, 12.2, 12.2, 12.2], "RPBE": [-0.06, 0.0, 13.0, 13.1, 13.1], "log10_prefactor": 13.1}, {"step": "2 OH* → H2O* + O*", "times": "2/3", "rev-vdW-DF2": [0.55, 0.55, 8.4, 9.3, 9.9], "r²SCAN+rVV10": [0.78, 0.78, 5.9, 7.5, 8.5], "optB88-vdW": [0.56, 0.56, 8.3, 9.3, 9.8], "RPBE": [0.26, 0.34, 10.2, 10.7, 11.0], "bonds_at_the_saddle": "O–H 1.38 Å, H–O 1.11 Å", "log10_prefactor": 14.2}, {"step": "H2O* → H2O(g)", "times": "2/3", "rev-vdW-DF2": [0.31, 0.31, 11.7, 12.1, 12.3], "r²SCAN+rVV10": [0.44, 0.44, 10.2, 10.8, 11.3], "optB88-vdW": [0.32, 0.32, 11.5, 11.9, 12.2], "RPBE": [-0.04, 0.0, 13.0, 13.1, 13.1], "log10_prefactor": 14.8}]}]}, "competing_reactions": {"fastest_steps_of_each_reactant_and_ligand": {"Cu(acac)2*": [{"step": "Cu(acac)2* → Cu(acac)* + acac*", "values": "as above"}, {"step": "Cu(acac)2* + H* → Cu(acac)* + Hacac*", "note": "Its top is the highest of several saddles.", "rev-vdW-DF2": [-0.14, 0.66, 5.8, 7.0, 7.9], "r²SCAN+rVV10": [0.23, 0.85, 3.8, 5.3, 6.4], "optB88-vdW": [-0.08, 0.69, 5.5, 6.7, 7.6], "RPBE": [-0.96, 0.73, 5.1, 6.4, 7.4], "bonds_at_the_saddle": "Cu–O 2.03 Å, O–H 1.48 Å", "log10_prefactor": 12.8}, {"step": "Cu(acac)2* → Cu(acac)2(g)", "rev-vdW-DF2": [1.55, 1.55, 1.6, 4.4, 6.4], "r²SCAN+rVV10": [2.0, 2.0, -3.2, 0.4, 2.9], "optB88-vdW": [1.8, 1.8, -1.0, 2.2, 4.5], "RPBE": [-0.94, 0.0, 13.0, 13.1, 13.1], "log10_prefactor": 18.0}], "N2H4*": [{"step": "N2H4* → N2H4(g)", "rev-vdW-DF2": [0.8, 0.8, 8.0, 9.2, 10.1], "r²SCAN+rVV10": [0.99, 0.99, 6.0, 7.6, 8.7], "optB88-vdW": [0.83, 0.83, 7.7, 9.0, 9.9], "RPBE": [0.2, 0.2, 13.0, 13.1, 13.1], "log10_prefactor": 16.3}, {"step": "acac* + N2H4* → Hacac* + NH2NH*", "rev-vdW-DF2": [-0.03, 0.35, 8.7, 9.2, 9.6], "r²SCAN+rVV10": [0.09, 0.55, 6.5, 7.5, 8.1], "optB88-vdW": [0.03, 0.35, 8.7, 9.2, 9.6], "RPBE": [0.0, 0.39, 8.1, 8.8, 9.2], "bonds_at_the_saddle": "N–H 1.96 Å, O–H 1.01 Å", "log10_prefactor": 12.3}, {"step": "N2H4* → 2 NH2*", "values": "as above"}], "acac*": [{"step": "acac* + N2H4* → Hacac* + NH2NH*", "values": "as above"}, {"step": "acac* → CH3C(O)CHC(CH2)O* + H*", "values": "as above"}, {"step": "acac* → CH3C(CH)O* + CH3CO*", "rev-vdW-DF2": [1.1, 1.28, -0.8, 1.4, 3.1], "r²SCAN+rVV10": [1.03, 1.26, -0.6, 1.6, 3.2], "optB88-vdW": [1.2, 1.38, -1.9, 0.6, 2.3], "RPBE": [1.09, 1.5, -3.2, -0.5, 1.4], "bonds_at_the_saddle": "C–C 2.19 Å", "log10_prefactor": 12.7}]}, "the_precursor_alone": {"about": "One dose and purge of the precursor on the clean face at 400 °C, in rev-vdW-DF2's simulation.", "gases_given_off_less_taken_up_per_nm2": {"CH2CO(g)": 6.4, "Cu(acac)2(g)": -5.8, "Hacac(g)": 5.2, "H2O(g)": 2.4, "CH3CCH(g)": 2.2, "H2(g)": 0.94, "CO(g)": 0.016}, "left_on_each_nm2": {"CH3C(C)O*": 2.9, "CH2CC*": 1.2, "O*": 1.1, "CH3CC*": 0.085, "CH3C(CH)O*": 0.054}, "one_of_its_routes": "Cu(acac)2(g) → Cu(s) + 4/3 Hacac(g) + 2/3 CH3C(C)O* + 2/3 CH2CO(g)", "steps": [{"step": "Cu(acac)2(g) → Cu(acac)2*", "values": "as above"}, {"step": "Cu(acac)2* → Cu(acac)* + acac*", "values": "as above"}, {"step": "Cu(acac)* → Cu* + acac*", "values": "as above"}, {"step": "acac* → CH3C(O)CHC(CH2)O* + H*", "times": "2/3", "values": "as above"}, {"step": "CH3C(O)CHC(CH2)O* → CH3C(CH)O* + CH2CO*", "times": "2/3", "values": "as above"}, {"step": "CH3C(CH)O* → CH3C(C)O* + H*", "times": "2/3", "values": "as above"}, {"step": "acac* + H* → Hacac*", "times": "4/3", "values": "as above"}, {"step": "Hacac* → Hacac(g)", "times": "4/3", "values": "as above"}, {"step": "CH2CO* → CH2CO(g)", "times": "2/3", "values": "as above"}, {"step": "Cu* → Cu(s)", "values": "as above"}]}, "by_thermodynamics": {"about": "Each reactant's most favourable overall reaction by itself or with the film, whatever its rate, among the calculated solids and this network's gases, by rev-vdW-DF2's free energy at 300 °C.", "Cu(acac)2": {"reaction": "Cu(acac)2(g) → Cu(s) + 9/2 C(s) + 2 CO2(g) + 7/2 CH4(g)", "electronic energy, and free energy at 200, 300 and 400 °C with each gas at 1 bar, in eV": {"rev-vdW-DF2": [-3.47, -6.43, -6.98, -7.52], "r²SCAN+rVV10": [-3.21, -6.17, -6.73, -7.27], "optB88-vdW": [-3.44, -6.4, -6.96, -7.5], "RPBE": [-3.61, -6.57, -7.13, -7.67]}, "agreement": "The functionals agree on the sign at 300 °C, where they differ by up to 0.40 eV, or 6% of its mean size."}, "N2H4": {"reaction": "N2H4(g) → 2 H2(g) + N2(g)", "electronic energy, and free energy at 200, 300 and 400 °C with each gas at 1 bar, in eV": {"rev-vdW-DF2": [-0.21, -1.88, -2.13, -2.38], "r²SCAN+rVV10": [-0.06, -1.73, -1.98, -2.23], "optB88-vdW": [-0.34, -2.0, -2.25, -2.51], "RPBE": [-0.4, -2.07, -2.32, -2.57]}, "agreement": "The functionals agree on the sign at 300 °C, where they differ by up to 0.34 eV, or 16% of its mean size."}}, "decomposition_in_the_gas": {"method": "Single points in Gaussian bases in our DFT code, on PBE0-D3(BJ) structures, for the single steps that a search with the learned potential OrbMol-v2 found likeliest. Saddles have transition-state theory's rates, and bonds that break without one a ceiling, from rejoining at every collision. The rates are for 10 Pa of the vapour in 100 Pa of N2, and are forward ones alone, so less is lost where the products rejoin. Surfaces, chains and routes of several steps aren't counted, and can be far faster. Against 5 measured rates of silanes' and aluminium alkyls' eliminations at high pressure, the rates were off by a mean factor of 18.1 in ωB97M-V, 19.8 in PBE0-D3(BJ) and 86.0 in r²SCAN-D4. As free-energy barriers, in ωB97M-V, 8 differences between them of over 0.2 eV (0.68 on average) were 29% off, and 100% had the right sign. So ωB97M-V missed our pass mark (tenfold, with differences under 50% off and 85% right in sign). No transition metal's rate was checked, nor the slowing at low pressure. These rates aren't in the simulation.", "Cu(acac)2": {"fastest_at_400_°C": "Cu(acac)2 → Cu(acac) + acac", "log10 of a ceiling on the calculated channels' forward rate per second at 200, 300 and 400 °C": {"ωB97M-V": [-11.2, -6.0, -2.1], "PBE0-D3(BJ)": [-11.6, -6.8, -3.0], "r²SCAN-D4": [-8.2, -4.2, -1.4], "ωB97M(2)": [-9.2, -4.1, -0.4]}}, "N2H4": {"fastest_at_400_°C": "N2H4 → 2 NH2", "doubts": ["The total lacks N2H4 → NHNH + H2, which has no rate but may be faster."], "log10 of a ceiling on the calculated channels' forward rate per second at 200, 300 and 400 °C": {"ωB97M-V": [-16.7, -11.6, -8.0], "PBE0-D3(BJ)": [-16.1, -11.1, -7.6], "r²SCAN-D4": [-13.5, -9.0, -5.9], "ωB97M(2)": [-16.8, -11.7, -8.1], "CCSD(T)": [-15.6, -10.7, -7.3]}}}}, "simulated_growth": {"about": "Simulated every 25 °C. Growth is the metal's atoms a nm² in the last cycle, and counts from 0.15. It's unlimited, as in chemical vapour deposition, if it's over 30 or if a dose of the precursor by itself still deposits over a quarter as much after 200 to 1,900 s of it, on the shared steps, which lack any traps or routes that this cycle's add. That deposit may then still be changing, by tenfold or more. What one reactant deposits otherwise is named at about that share, and etching is a net loss of the metal. Such rates assume an endless supply of gas. Self-limited growth needn't be saturated, since the cycle may clear the residues that stop a reactant by itself. A window is where growth is self-limited, the metal's share of the deposit is within 9 at.% of the film's, the precursor doesn't go on depositing with its residues, and no foreign solid is named. One is named only if it's favoured at the end of every dose (in unlimited growth, of the precursor's), among the elements and the incomplete set of compounds, nearly all binary, that were calculated. The face also has to hold over one atom a nm² of each of its foreign elements, even if only in whole ligands, so a solid may be favoured within a window too. Of several, the one that gains most for each of its atoms is named, though another may be more stable. All four functionals put every checked deposition from a halide, a carbonyl or RuO4 too far uphill, by about half of its enthalpy's mean size, so a lack of growth, or etching, may be false even where they agree.", "doubt": "As the precursor lands, a ligand already lets go of much of its hold on the metal, so its binding includes that, and its first barriers aren't those of the whole molecule. Whether a search finds such a form is partly chance, and can make similar precursors' binding differ by over 2 eV. The precursor's carbon has no sink in the model's main runs, so any that stays shuts the face, and limits the growth by assumption. A lack of deposition by the precursor alone, or a window's upper end, is therefore no sign that it's stable. In the other limit, if its carbon can also become graphite with no barrier, which may be too easy, the precursor alone first goes on depositing at 450 °C in rev-vdW-DF2. Only bare C atoms and chains become graphite, so any other fragments can jam the face, and delay that by over 100 K. Near or below the simulated amounts of N*, DFT's layers rebuild the face or react, so their saturation is unsure, and a real face may go on reacting.", "rev-vdW-DF2": {"outcomes": {"50 to 75 °C": "no growth of Cu, with solid Cu3N (which is unstable to its elements at 300 °C, and so stands for an impure film) favoured", "100 to 125 °C": "self-limited growth, with solid Cu3N (which is unstable to its elements at 300 °C, and so stands for an impure film) favoured", "150 to 200 °C": "no growth of Cu, with solid Cu3N (which is unstable to its elements at 300 °C, and so stands for an impure film) favoured", "225 to 250 °C": "no growth of Cu", "275 to 325 °C": "self-limited growth, with solid C favoured", "350 to 650 °C": "self-limited growth"}, "°C": [100, 150, 200, 250, 300, 350, 400], "Cu in a cycle": [0.71, 0, 0, 0, 1.0, 5.6, 6.2], "Cu from the precursor alone, with no sink for its carbon": [0, 0.023, 0, 0, 0, 0.013, 0], "Cu from the precursor alone, if its residues can form solids, and its carbon graphite, with no barrier": [0, 0.023, 0, 0, 0, 0.013, 0], "still_changing_in_the_last_cycle": "125 °C", "earlier_cycles_that_did_grow_where_the_last_doesn't,_if_ten_or_more": {"150 °C": 15}, "C left in broken ligands by its first dose": [0.7, 4.1, 11, 17, 17, 14, 13], "at_75_°C_where_the_cycles_give_no_growth": {"left_on_each_nm2": {"NH2NH*": 4.2, "NH2N*": 3.3, "acac*": 2.6, "NH*": 0.14}, "most_limiting_step": "None was confirmed. Making NH2N* → NHN* + H* ten times faster both ways raises the growth a few cycles later from 0.13 to 0.28, the most of 11 tried that pile up no residue, but that gain fades. Over the last 20 of 200 more cycles the mean growth is 0.19 with that haste, and 0.13 without. No other step was followed so long."}}, "r²SCAN+rVV10": {"outcomes": {"50 to 200 °C": "no growth of Cu, with solid Cu3N (which is unstable to its elements at 300 °C, and so stands for an impure film) favoured", "225 to 325 °C": "no growth of Cu, with solid C favoured", "350 to 450 °C": "self-limited growth, with solid C favoured", "475 to 650 °C": "self-limited growth"}, "°C": [100, 150, 200, 250, 300, 350, 400], "Cu in a cycle": [0.014, 0, 0, 0, 0.0052, 0.25, 2.6], "Cu from the precursor alone, with no sink for its carbon": [0, 0, 0.015, 0, 0, 0, 0.0055], "Cu from the precursor alone, if its residues can form solids, and its carbon graphite, with no barrier": [0, 0, 0.015, 0, 0, 0, 0.0079], "C left in broken ligands by its first dose": [6.8, 13, 16, 13, 17, 17, 16], "at_325_°C_where_the_cycles_give_no_growth": {"left_on_each_nm2": {"CH2CC*": 4.3, "N*": 2.3, "NH*": 1.9, "CH3CC*": 0.25}, "most_limiting_step": "CH3CC* + H* → CH3CCH*, in the dose and purge of N2H4. Its barrier on the bare face is 1.26 eV. Made ten times faster both ways, it raises the growth a few cycles later from 0.082 to 0.63, the most of 27 tried that pile up no residue. Over the last 20 of 200 more cycles the mean growth is 0.6 with that haste, and 0.083 without."}}, "optB88-vdW": {"outcomes": {"50 to 75 °C": "no growth of Cu, with solid Cu3N (which is unstable to its elements at 300 °C, and so stands for an impure film) favoured", "100 to 150 °C": "self-limited growth, with solid Cu3N (which is unstable to its elements at 300 °C, and so stands for an impure film) favoured", "175 to 275 °C": "no growth of Cu, with solid Cu3N (which is unstable to its elements at 300 °C, and so stands for an impure film) favoured", "300 °C": "self-limited growth", "325 °C": "self-limited growth, with solid C favoured", "350 to 650 °C": "self-limited growth"}, "°C": [100, 150, 200, 250, 300, 350, 400], "Cu in a cycle": [0.25, 0.35, 0, 0, 0.38, 5.5, 5.9], "Cu from the precursor alone, with no sink for its carbon": [0, 0.022, 0, 0, 0, 0.019, 0.014], "Cu from the precursor alone, if its residues can form solids, and its carbon graphite, with no barrier": [0, 0.022, 0, 0, 0, 0.022, 0.019], "still_changing_in_the_last_cycle": "150 °C", "earlier_cycles_that_did_grow_where_the_last_doesn't,_if_ten_or_more": {"175 °C": 19}, "C left in broken ligands by its first dose": [0.034, 0.45, 4.9, 16, 17, 15, 12], "at_75_°C_where_the_cycles_give_no_growth": {"left_on_each_nm2": {"NH2NH*": 4.2, "acac*": 3.1, "NH2N*": 1.6, "NH*": 1.6}, "most_limiting_step": "None was confirmed. Making NH2N* → NHN* + H* ten times faster both ways raises the growth a few cycles later from 0.031 to 0.079, the most of 15 tried that pile up no residue, but that gain fades. Over the last 20 of 200 more cycles the mean growth is 0.045 with that haste, and 0.032 without. No other step was followed so long."}}, "RPBE": {"outcomes": {"50 to 650 °C": "no growth of Cu"}, "°C": [100, 150, 200, 250, 300, 350, 400], "Cu in a cycle": [0, 0, 0, 0, 0, 0, 0], "Cu from the precursor alone, with no sink for its carbon": [0, 0, 0, 0, 0, 0, 0], "Cu from the precursor alone, if its residues can form solids, and its carbon graphite, with no barrier": [0, 0, 0, 0, 0, 0, 0], "C left in broken ligands by its first dose": [0, 0, 0, 0, 0, 0, 0], "at_400_°C_where_the_cycles_give_no_growth": {"left_on_each_nm2": {}, "most_limiting_step": "Cu(acac)2* → Cu(acac)* + acac*, in the dose and purge of Cu(acac)2. Its barrier on the bare face is 0.00 eV. Made ten times faster both ways, it raises the growth a few cycles later from 8.5e-08 to 1.4e-07, the most of 46 tried that pile up no residue. Over the last 20 of 200 more cycles the mean growth is 1.4e-07 with that haste, and 8.5e-08 without."}}, "rev-vdW-DF2, if every adsorbate crowds every other": {"50 to 200 °C": "no growth of Cu, with solid Cu3N (which is unstable to its elements at 300 °C, and so stands for an impure film) favoured", "225 to 275 °C": "no growth of Cu", "300 to 325 °C": "no growth of Cu, with solid C favoured", "350 to 650 °C": "self-limited growth"}}, "one_simulated_cycle": {"about": "Cycle 4 of rev-vdW-DF2's simulation at 375 °C, on each nm². Only the largest amounts are given.", "doses": [{"dose": "Cu(acac)2", "gases_given_off_less_taken_up": {"CH2CO(g)": 6.5, "Cu(acac)2(g)": -5.8, "Hacac(g)": 5.2, "H2O(g)": 1.9, "CH3CCH(g)": 1.8, "NH3(g)": 0.49, "H2(g)": 0.32}, "left_after_its_purge": {"CH3C(C)O*": 3.2, "N*": 1.5, "O*": 0.78, "CH3C(CH)O*": 0.59, "CH2CC*": 0.55, "CH3CC*": 0.28}}, {"dose": "N2H4", "gases_given_off_less_taken_up": {"NH3(g)": 1300, "N2H4(g)": -1000, "N2(g)": 280, "NHNH(g)": 98, "CH3CCH(g)": 4.6, "H2O(g)": 4.6, "H2(g)": 0.23}, "left_after_its_purge": {"N*": 2.5}}]}, "simulated_window_up_to_400_°C": {"rev-vdW-DF2": "350 to 400 °C", "r²SCAN+rVV10": "none", "optB88-vdW": "300 and 350 to 400 °C", "RPBE": "none", "agreement": "The functionals disagree on whether there is one.", "rev-vdW-DF2, if every adsorbate crowds every other": "350 to 400 °C", "what the precursor's own deposition leaves of each window if its carbon can also become graphite with no barrier": {"rev-vdW-DF2": "350 to 400 °C", "optB88-vdW": "300 and 350 to 400 °C"}, "caveat": "Within rev-vdW-DF2's window, a long dose of the precursor by itself favours solid C. It might go on decomposing on that solid, which the model can't show, so a real window may end far lower.", "solids_within_a_cycle": "At 375 °C rev-vdW-DF2 favours solid C after Cu(acac)2, by 1.07 eV an atom. The model keeps such atoms on top, for another dose to remove, so a real film may be less pure, or that solid.", "self-limited growth, without the window's other conditions": {"rev-vdW-DF2": "100 to 125 and 275 to 400 °C", "r²SCAN+rVV10": "350 to 400 °C", "optB88-vdW": "100 to 150 and 300 to 400 °C", "RPBE": "none"}}}